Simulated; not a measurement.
{"formula": "Na2H2P2O7·6H2O", "space_group": "C2/c", "property": "electric field gradients and quadrupole couplings", "method": {"name": "r²SCAN+rVV10", "program": "dft", "known_error": "In our tests on 74 crystals, 83 quadrupole couplings of various elements lay typically 10% from the measured ones, and within 25% four times in five, though small ones can be far off."}, "notes": ["The gradients are for atoms at rest. Vzz is the tensor's principal value of largest size. A coupling is the size of eQVzz/h, for the isotope's tabulated quadrupole moment Q (Stone, IAEA, INDC(NDS)-0833, 2021). A site's number counts its element's sites in the structure's order.", "Our tests had no ²H. Where water or a CH₃, NH₃ or NH₄ group turns, a measured coupling is an average, and can be far smaller.", "The remaining notes are on the crystal's structure and ground state.", "The gap in r²SCAN+rVV10 is typically 20 to 30% too narrow, by our tests."], "caution": "Some of these results are doubtful; see the notes after them.", "values": {"sites": {"Na": {"Vzz_1e21_V_per_m2": 0.32, "asymmetry": 0.37, "Vzz_axis": "at 53° to its shortest bond (to O)", "isotope": "23Na", "quadrupole_coupling_size_MHz": 0.804, "highest_NQR_line_MHz": 0.411}, "H1": {"Vzz_1e21_V_per_m2": 3.29, "asymmetry": 0.09, "isotope": "2H", "quadrupole_coupling_size_MHz": 0.228, "highest_NQR_line_MHz": 0.176}, "H2": {"Vzz_1e21_V_per_m2": 1.92, "asymmetry": 0.16, "isotope": "2H", "quadrupole_coupling_size_MHz": 0.133, "highest_NQR_line_MHz": 0.105}, "H3": {"Vzz_1e21_V_per_m2": 2.99, "asymmetry": 0.12, "isotope": "2H", "quadrupole_coupling_size_MHz": 0.207, "highest_NQR_line_MHz": 0.161}, "H4": {"Vzz_1e21_V_per_m2": 3.58, "asymmetry": 0.13, "isotope": "2H", "quadrupole_coupling_size_MHz": 0.248, "highest_NQR_line_MHz": 0.194}, "H5": {"Vzz_1e21_V_per_m2": 3.54, "asymmetry": 0.12, "isotope": "2H", "quadrupole_coupling_size_MHz": 0.244, "highest_NQR_line_MHz": 0.191}, "H6": {"Vzz_1e21_V_per_m2": 3.47, "asymmetry": 0.13, "isotope": "2H", "quadrupole_coupling_size_MHz": 0.24, "highest_NQR_line_MHz": 0.188}, "H7": {"Vzz_1e21_V_per_m2": 3.8, "asymmetry": 0.11, "isotope": "2H", "quadrupole_coupling_size_MHz": 0.262, "highest_NQR_line_MHz": 0.204}, "P": {"Vzz_1e21_V_per_m2": 5.54, "asymmetry": 0.92}, "O1": {"Vzz_1e21_V_per_m2": 13.0, "asymmetry": 0.43, "isotope": "17O", "quadrupole_coupling_size_MHz": 8.03, "highest_NQR_line_MHz": 2.33}, "O2": {"Vzz_1e21_V_per_m2": -11.0, "asymmetry": 0.89, "isotope": "17O", "quadrupole_coupling_size_MHz": 6.83, "highest_NQR_line_MHz": 1.84}, "O3": {"Vzz_1e21_V_per_m2": 8.15, "asymmetry": 0.14, "isotope": "17O", "quadrupole_coupling_size_MHz": 5.05, "highest_NQR_line_MHz": 1.51}, "O4": {"Vzz_1e21_V_per_m2": 10.9, "asymmetry": 0.73, "isotope": "17O", "quadrupole_coupling_size_MHz": 6.77, "highest_NQR_line_MHz": 1.87}, "O5": {"Vzz_1e21_V_per_m2": 8.06, "asymmetry": 0.05, "isotope": "17O", "quadrupole_coupling_size_MHz": 4.99, "highest_NQR_line_MHz": 1.5}, "O6": {"Vzz_1e21_V_per_m2": -13.9, "asymmetry": 0.82, "isotope": "17O", "quadrupole_coupling_size_MHz": 8.62, "highest_NQR_line_MHz": 2.35}, "O7": {"Vzz_1e21_V_per_m2": -13.5, "asymmetry": 0.81, "isotope": "17O", "quadrupole_coupling_size_MHz": 8.38, "highest_NQR_line_MHz": 2.29}}}, "structure": {"cell": {"a": 13.878, "b": 6.814, "c": 13.16, "beta": 117.34}, "sites": [["Na", "8f", 0.2369, 0.3805, 0.2306], ["H", "8f", -0.0029, 0.4873, 0.8861], ["H", "8f", 0.0304, 0.1866, 0.6564], ["H", "8f", 0.0564, 0.3312, 0.98], ["H", "8f", 0.1599, 0.3804, 0.8776], ["H", "8f", 0.1782, 0.2684, 0.5554], ["H", "8f", 0.2126, 0.123, 0.4024], ["H", "8f", 0.217, 0.0718, 0.0674], ["P", "8f", 0.003, 0.1314, 0.1394], ["O", "4e", 0, 0.2258, 0.25], ["O", "8f", 0.0379, 0.3638, 0.8997], ["O", "8f", 0.0622, 0.285, 0.1077], ["O", "8f", 0.074, 0.0586, 0.6848], ["O", "8f", 0.1107, 0.0826, 0.4477], ["O", "8f", 0.2223, 0.3834, 0.862], ["O", "8f", 0.2291, 0.3506, 0.618]], "relaxed_in": "r²SCAN+rVV10", "starting_structure": "a measured one from the Crystallography Open Database"}, "ground_state": {"method": "r²SCAN+rVV10", "program": "dft", "energy_above_hull_meV_per_atom": 3, "magnetic_order": "none"}, "notes_on_the_results": {"notes": ["Where the asymmetry is near 1, Vzz's sign and axis say little."]}, "run_times": {"this_property": ["r²SCAN+rVV10 single point with electric field gradients (62 atoms, 81 k-points): 22 s on 16 vCPUs (AMD EPYC)."]}}